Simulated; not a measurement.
{"formula": "Ag2BiV3S6", "space_group": "P-62m", "property": "orbital make-up of the electronic states", "method": {"name": "r²SCAN, with Löwdin's projections of the states", "program": "our DFT code", "known_error": "In our tests on 61 crystals, our DFT code and VASP agreed within 0.05 eV on a centre and 1 point on a share nine times in ten, but another choice of orbitals often changes a share by 10 to 60% of itself, and typically moves a centre by 0.1 eV, or by 0.3 for an early metal's d and 0.7 for a metal's p."}, "notes": ["Our DFT code projects the states on free atoms' orbitals, made orthogonal by Löwdin's method, and our own script averages over energy, so counts and shares are approximate.", "A shell's centre is the mean energy of the middle 80% of its filled states, over all its element's atoms, and its marks are the means around their 10% and 90% points. Its count includes its share of the bonds, so a formally empty shell has one too.", "Energies are from the Fermi level, and states are counted down to −12 eV, or −17 for Bi 6s, Bi 6p, V 3d and S 3p. A shell may have gaps between its marks, so its centre is a mean and needn't be a level. Weight in a distant band can pull a mark far out, and the centre too.", "Densities of states are of both spins, and are converged to about 5%, except beside narrow peaks and in dips. Those at the Fermi level are averaged over about 0.1 eV, so beside a steep edge they take in its tail.", "The rest of the states lies in shells that aren't named, such as most elements' outer s, or in no orbital, as between the atoms. Most metals' empty p shells aren't projected on, so their neighbours' counts and shares take in part of that weight.", "These states are calculated without spin–orbit coupling, which would split Bi 6p.", "The remaining notes are on the crystal's structure and ground state.", "Without a U, r²SCAN can turn an insulating sulfide or selenide with moments into a metal, as r²SCAN did GaV₄S₈ in our tests, though most such metals had no gap in HSE06 either.", "r²SCAN can give a metal moments that are too large, or that the real one lacks, and can choose the wrong order."], "caution": "The crystal's structure or ground state is in some doubt; see the notes after the results.", "values": {"filled_shells": {"Ag 4d": {"electrons_per_atom": 9.8, "centre_eV": -3.98, "lower_mark_eV": -4.8, "upper_mark_eV": -3.0}, "Bi 6s": {"electrons_per_atom": 1.9, "centre_eV": -10.38, "lower_mark_eV": -12.0, "upper_mark_eV": -5.6}, "Bi 6p": {"electrons_per_atom": 3.3, "centre_eV": -2.28, "lower_mark_eV": -6.2, "upper_mark_eV": -0.3}, "V 3d": {"electrons_per_atom": 3.9, "centre_eV": -2.44, "lower_mark_eV": -6.9, "upper_mark_eV": -0.3}, "S 3p": {"electrons_per_atom": 4.5, "centre_eV": -3.84, "lower_mark_eV": -6.0, "upper_mark_eV": -1.8}}, "states_at_the_fermi_level_per_eV_per_atom": 0.4, "mean_states_per_eV_per_atom_in_ranges_from_the_fermi_level": {"−1.5 to 0 eV": 0.47, "−0.3 to 0 eV": 0.63, "0 to 0.3 eV": 0.29, "0 to 1.5 eV": 0.29}, "shares_at_the_fermi_level_percent": {"V 3d": 53, "Bi 6p": 19, "S 3p": 15, "Ag 4d": 6, "the rest": 7}, "states_at_the_fermi_level_per_eV_per_atom_of_its_element": {"Ag 4d": 0.14, "Bi 6s": 0.01, "Bi 6p": 0.91, "V 3d": 0.84, "S 3p": 0.12}}, "structure": {"cell": {"a": 5.518, "c": 8.306}, "sites": [["Ag", "2c", "1/3", "2/3", 0], ["Bi", "1a", 0, 0, 0], ["V", "3g", 0.3409, 0, 0.5], ["S", "2e", 0, 0, 0.331], ["S", "4h", "1/3", "2/3", 0.322]], "relaxed_in": "r²SCAN", "starting_structure": "a calculated one, made by putting other elements into a structure from the Materials Project or the Crystallography Open Database and relaxing it with the learned potential PET-OMat"}, "ground_state": {"method": "r²SCAN", "program": "our DFT code", "energy_above_hull_meV_per_atom": 72, "magnetic_order": "antiferromagnetic"}, "notes_on_the_results": {"notes": ["Within 1.5 eV of the Fermi level the density of states, per eV and atom and averaged over about 0.1 eV, is highest (0.71) at the upper end of that range. Within 1.5 eV of the Fermi level it is lowest (0.009) at +0.85 eV.", "The remaining notes are on the crystal's structure and ground state.", "In its magnetic order, a distortion shifts atoms by up to 0.07 Å, which is averaged out in the structure that is given."]}, "run_times": {"this_property": ["Our DFT code, r²SCAN single point with density of states (24 atoms, 140 k-points, 672-point k-mesh for the density of states, spin-polarised): 15 min on 16 vCPUs (AMD EPYC)."]}}